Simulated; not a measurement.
{"formula": "Ba3Ga2Ge4", "space_group": "C2/m", "property": "relaxed structure and formation energy", "method": {"name": "r²SCAN", "program": "dft", "known_error": "On alloys and other crystals with few anions or none in our tests, it missed measured formation enthalpies by 0.05 eV per atom and volumes by 1.5% on average. Its competing phases and elements may have used any of our builds. Put on one zero, their energies agreed within 0.13 meV per atom in nine of ten, but about one magnetic run in fifty ended in another state."}, "notes": ["The hull is built from a list of measured and predicted phases of these elements, in the same method. Most of those were relaxed by a learned potential and then loosely by DFT, which in a few left the potential's cell as it was.", "The states at the Fermi level are averaged over about 0.1 eV.", "A label such as Ba1 counts that element's sites, in the structure's order.", "The formation energy is relative to bcc Ba, α-Ga and diamond Ge.", "Our list of phases has no other structure of this formula, so none was compared."], "caution": "Some of these results are doubtful; see the notes after them.", "structure": {"cell": {"a": 12.864, "b": 4.294, "c": 9.079, "beta": 90.05}, "sites": [["Ba", "2a", 0, 0, 0], ["Ba", "4i", 0.3345, 0, 0.333], ["Ga", "4i", 0.4103, 0, 0.7417], ["Ge", "4i", 0.074, 0, 0.4058], ["Ge", "4i", 0.2567, 0, 0.9207]], "relaxed_in": "r²SCAN", "before_relaxation": {"source": "a calculated one from the Alexandria database", "space_group": "C2/m", "cell": {"a": 12.725, "b": 4.412, "c": 9.147, "beta": 93.02}, "sites": [["Ba", "2a", 0, 0, 0], ["Ba", "4i", 0.3332, 0, 0.3272], ["Ga", "4i", 0.4026, 0, 0.7308], ["Ge", "4i", 0.0737, 0, 0.4076], ["Ge", "4i", 0.2894, 0, 0.9525]]}}, "values": {"formation_energy_eV_per_atom": -0.618, "energy_above_hull_meV_per_atom": 23, "cohesive_energy_eV_per_atom": 3.65, "band_gap_eV": 0.0, "states_at_fermi_level_per_eV_per_atom": 0.49, "unenhanced_sommerfeld_coefficient_mJ_per_K2_per_mol_of_atoms": 1.15, "density_g_per_cm3": 5.58, "volume_Å3_per_atom": 27.86, "magnetic_order": "none", "dimensions_of_bonding": 3, "is_polar": false, "nearest_neighbours_Å": {"Ga–Ge": 2.54, "Ba–Ga": 3.35, "Ba–Ge": 3.36}, "neighbours": {"Ba1": "8 Ge (2 at 3.38, 2 at 3.80 and 4 at 3.86 Å) and 4 Ga at 3.38 Å", "Ba2": "4 Ga (1 at 3.35, 1 at 3.84 and 2 at 3.87 Å) and 8 Ge at 3.36 to 3.87 Å", "Ga": "3 Ge (2 at 2.54 and 1 at 2.56 Å) and 6 Ba (3 at 3.35 to 3.38 and 3 at 3.84 to 3.87 Å)", "Ge1": "2 Ga at 2.54 Å, 1 Ge at 2.56 Å and 6 Ba at 3.41 to 3.81 Å", "Ge2": "1 Ga at 2.56 Å, 2 Ge at 2.59 Å and 6 Ba (3 at 3.36 to 3.38 and 3 at 3.86 to 3.87 Å)"}, "lowest_mixture_of_other_formulas": [{"formula": "BaGaGe", "space_group": "P6_3/mmc", "share_of_atoms": 0.667, "formation_energy_eV_per_atom": -0.647, "structure_is_from": "the Materials Project"}, {"formula": "BaGe2", "space_group": "Pnma", "share_of_atoms": 0.333, "formation_energy_eV_per_atom": -0.631, "structure_is_from": "the Materials Project"}], "energy_above_that_mixture_meV_per_atom": 23}, "notes_on_the_results": {"notes": ["DFT reaches this structure both by itself and after a learned potential has taken the relaxation's first steps. No distortion of lower symmetry was looked for, except any that an order of spins or orbitals brings, so the crystal may be unstable against one.", "The crystal's relaxation moved far from the starting structure.", "The relaxed crystal is itself among the listed phases, one from Alexandria.", "No lower state came from starting with parallel or opposed spins."]}, "run_times": {"relaxation_and_ground_state": ["The learned potential PET-MAD, first guess at the structure, which DFT may not use (9 atoms): 12 s on 4 vCPUs (AMD EPYC).", "r²SCAN single point, 5 runs (9 atoms): from 13 s (128 k-points, light settings) to 19 s (40 k-points, spin-polarised) on 4 vCPUs (AMD EPYC), summing to 73 s.", "r²SCAN single point, 9 runs: from 9 s (9 atoms, 128 k-points, spin-polarised, light settings) to 17 s (18 atoms, 64 k-points, spin-polarised, light settings) on 16 vCPUs (AMD EPYC), summing to 1.8 min.", "r²SCAN relaxation, 3 runs (9 atoms): from 6 s (60 k-points, 6 steps) to 23 s (144 k-points, 12 steps) on 16 vCPUs (AMD EPYC), summing to 43 s.", "r²SCAN single point with band energies (9 atoms, 162 k-points, bands at 236 k-points): 16 s on 16 vCPUs (AMD EPYC).", "Together these used 50 vCPU-minutes."]}}